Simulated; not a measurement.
{"material": "amorphous Hf₄₁Zr₃₂Al₂₇ oxide", "nominal_atomic_percent": {"Al": 9.42, "Hf": 14.31, "O": 65.1, "Zr": 11.17}, "how_its_cells_were_made": "The learned potential PET-MAD-S 1.6 cooled 6 melts of about 101 atoms (starting temperature 4200 to 4400 K) at 92 to 98 K/ps, with its pressure corrected to DFT's, to 45% of their starting temperature, and then to 300 K in a few ps. VASP, in r²SCAN+rVV10 without spin, then relaxed each glass's atoms and volume at 0 K. Springs kept the hot anions from pairing. So fast a quench leaves more disorder than a real glass has, and the composition may really crystallise or unmix.", "cell": "Number 1 of 6. One cell's values scatter about the glass's.", "atoms_in_the_cell": {"Al": 10, "Hf": 14, "O": 65, "Zr": 11}, "structure": {"method": "A learned potential's quench, last relaxed in r²SCAN+rVV10 by our DFT code.", "cubic_cell_side_angstrom": 10.742, "positions_angstrom": {"Al": [[0.66, 8.07, 5.68], [3.35, 10.55, 2.65], [8.17, 0.36, 2.6], [4.04, 4.76, 10.35], [2.95, 3.31, 4.17], [3.76, 0.27, 10.23], [3.37, 7.98, 3.58], [4.58, 4.84, 7.43], [2.49, 6.13, 5.34], [5.52, 10.63, 4.17]], "Hf": [[8.45, 8.64, 8.29], [5.79, 2.84, 5.66], [6.96, 6.02, 9.63], [2.72, 7.8, 0.55], [9.62, 0.55, 10.57], [5.74, 6.49, 1.85], [5.94, 6.93, 5.57], [6.17, 9.4, 0.38], [8.91, 2.02, 7.04], [8.2, 3.62, 1.07], [8.92, 9.52, 5.11], [1.23, 1.63, 1.82], [9.38, 3.32, 4.16], [5.88, 10.32, 7.39]], "O": [[1.94, 0.5, 3.43], [6.78, 9.52, 9.13], [1.76, 8.46, 7.11], [5.87, 5.0, 6.25], [9.28, 3.98, 7.84], [0.47, 9.7, 4.94], [7.62, 7.87, 4.98], [6.56, 6.04, 3.64], [9.26, 7.66, 2.07], [10.11, 1.56, 8.63], [10.05, 7.75, 4.38], [4.15, 6.85, 4.76], [9.81, 4.56, 0.06], [9.88, 9.76, 9.23], [8.61, 7.41, 9.97], [7.75, 2.77, 5.35], [10.43, 2.82, 5.82], [0.21, 2.3, 3.41], [9.86, 8.23, 6.88], [8.01, 10.45, 0.94], [7.24, 10.52, 4.0], [2.56, 2.22, 5.54], [5.8, 7.31, 10.61], [1.85, 7.58, 4.38], [7.76, 6.66, 7.74], [4.47, 0.64, 8.51], [5.4, 0.78, 5.72], [4.7, 4.82, 1.21], [0.21, 10.57, 1.22], [7.14, 4.07, 9.78], [0.8, 7.4, 1.15], [5.07, 5.34, 9.0], [7.78, 9.91, 6.84], [4.2, 9.49, 3.94], [3.22, 5.84, 7.03], [6.99, 1.7, 7.83], [9.2, 4.72, 2.66], [2.65, 3.01, 2.42], [1.76, 8.37, 9.56], [3.81, 7.08, 2.11], [2.16, 4.75, 4.46], [4.5, 3.1, 7.27], [0.08, 5.87, 8.85], [2.78, 6.01, 10.13], [0.13, 2.23, 0.25], [2.17, 0.48, 9.37], [5.41, 8.55, 6.69], [1.79, 3.36, 8.54], [6.39, 2.89, 1.25], [9.58, 0.56, 5.85], [4.23, 2.96, 10.24], [1.53, 0.48, 6.94], [5.48, 0.68, 0.12], [9.09, 5.22, 5.19], [4.06, 9.32, 0.04], [3.07, 0.85, 1.09], [4.86, 0.83, 2.84], [8.25, 2.01, 10.45], [0.8, 6.3, 6.36], [6.22, 8.48, 2.1], [8.49, 2.12, 2.61], [7.57, 5.7, 0.95], [9.53, 10.2, 3.24], [4.76, 3.22, 4.05], [2.37, 9.06, 2.23]], "Zr": [[9.61, 5.81, 7.02], [1.82, 6.71, 8.3], [8.57, 6.52, 3.63], [9.82, 6.52, 0.51], [10.7, 3.48, 9.29], [2.83, 1.88, 7.68], [4.53, 2.53, 1.67], [0.27, 8.89, 2.75], [0.81, 1.05, 5.09], [6.27, 2.24, 9.7], [1.05, 9.9, 8.38]]}}, "density": {"method": "The volume that VASP's r²SCAN+rVV10 gave after the learned potential's quench.", "known_error": "It was 4% from the measured density (root mean square) in 45 oxide glasses and dense films.", "g_per_cm3": 6.45}, "thermal_conductivity": {"method": "Calculated by the harmonic theory of Allen and Feldman, in r²SCAN+rVV10 without spin, by our plane-wave PAW DFT code. That relaxed the cell's atoms again at its volume, to 0.003 eV/Å, and found its force constants by perturbation theory, at 500 eV and Γ. They were interpolated to 4×4×4 wavevectors, with the long-ranged forces of the Born charges. A mode's diffusivity sums its couplings to the others by the heat flux, and we gave that sum's delta function a Gaussian's standard deviation of 1.2 meV, which is four spacings of the lower half of the modes. The modes have Bose–Einstein statistics, and the structure is frozen at every temperature. Anharmonicity, the long free paths of sound waves, any electrons' heat and a film's interfaces are left out.", "known_error": "It usually reads low, and it failed its check on films. For about 55 bulk oxide glasses at room temperature, it gave a median 0.8 of the measured value, and 0.65 to 1.1 for eight in ten. About a quarter of those were measured as diffusivities, which we multiplied by our own heat capacities. For 19 oxide and nitride films the median was 0.8 too, but that range was 0.5 to 1.6, and it predicted the changes between one laboratory's films no better than assuming none. In–Zn and In–Ga–Zn oxides read 0.45 to 0.75, and no oxide of Hf or Zr could be checked. Other temperatures are nearly unchecked, and the cold values can be much lower still, as Si₃N₄'s was at 100 K.", "at_300_k_w_per_m_k": 0.902, "along_x_y_and_z_at_300_k_w_per_m_k": [0.855, 0.905, 0.948], "by_temperature_w_per_m_k": {"100 K": 0.421, "150 K": 0.597, "200 K": 0.731, "250 K": 0.83, "300 K": 0.902, "400 K": 0.995, "500 K": 1.05, "600 K": 1.08}}, "dielectric_response": {"method": "Perturbation theory in r²SCAN+rVV10 by our DFT code, on a shifted 2×2×2 mesh, with the ions' part from the harmonic modes at Γ. One soft mode can dominate that part in a cell.", "known_error": "These weren't themselves checked against measurements. In 356 oxide cells both constants were a median 2% above those of a method in VASP, whose static constant erred by about 25% against measured oxides. That one was 1.6 to 1.8 times too high for five of nine films with much La or Zr, and only 0.4 to 0.6 of the four highest measured constants, those of Nb₂O₅, SrTa₂O₆, LaLuO₃ and a bismuth borate.", "electronic_dielectric_constant": 3.98, "static_dielectric_constant": 16.3, "mean_born_charges_e": {"Al": 2.94, "Hf": 4.89, "O": -2.34, "Zr": 4.92}}, "run_times": ["r²SCAN+rVV10 relaxation, perturbation theory with a field and Allen–Feldman sums in our DFT code (100 atoms): 654 s on 16 vCPUs (AMD EPYC)."]}